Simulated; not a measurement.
{"formula": "CsRb2Mo3F12", "space_group": "R-3m", "property": "magnetic ground state among collinear orders", "method": {"name": "r²SCAN+U (U = 2.7 eV on Mo)", "program": "dft", "known_error": "On oxides and halides with a U in our tests, it told rightly whether a magnet has a net moment or is an antiferromagnet in 158 of 184, missed measured ordered moments by 0.3 μB on average, and gave an order to 10 of 11 that really have none. Its competing phases and elements may have used any of our builds. Put on one zero, their energies agreed within 0.13 meV per atom in nine of ten, but about one magnetic run in fifty ended in another state."}, "notes": ["The moments are spins alone, and a site's is that within a sphere whose radius is about 0.4 of its atom's shortest bond. That holds only a third to three quarters of a 4d or 5d ion's spin.", "A label such as F1 counts that element's sites, in the structure's order.", "The gap in r²SCAN+U may be too narrow, but a U on Mo or W can also open a gap in a crystal that is really a metal."], "caution": "Some of these results are doubtful; see the notes after them.", "values": {"magnetic_order": "ferromagnetic", "kind_of_order_is_decided_in_this_method": false, "net_moment_μB_per_formula_unit": 9.0, "magnetisation_T": 0.31, "site_moments_μB": {"Mo": 1.69, "F1": 0.04, "F2": 0.05}}, "structure": {"cell": {"a": 7.795, "c": 19.344}, "sites": [["Cs", "3a", 0, 0, 0], ["Rb", "6c", 0, 0, 0.3728], ["Mo", "9d", 0.5, 0, 0.5], ["F", "18h", 0.1307, 0.8693, 0.145], ["F", "18h", 0.1351, 0.8649, 0.7312]], "relaxed_in": "r²SCAN+U (U = 2.7 eV on Mo)", "starting_structure": "a calculated one from the Alexandria database"}, "ground_state": {"method": "r²SCAN+U", "program": "dft", "energy_above_hull_meV_per_atom": 28}, "notes_on_the_results": {"notes": ["The lowest orders that were compared lie within 1 meV per magnetic atom of each other, so in this method the crystal would order only below about 10 K, if at all, unless other pairs of spins couple more strongly.", "The magnetic order is undecided, since the lowest states are too close to rank with confidence. One of them has a net moment of 3.0 μB per formula unit, and the values are for another.", "This is the lowest state found from seven collinear starts. The gap depends on the order: in r²SCAN+U and on the same k-points, another state, with a net moment of 3.0 μB per formula unit, has a gap that is 0.18 eV narrower."]}}